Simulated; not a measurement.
{"formula": "Sr4V4O11", "space_group": "Pm", "property": "dielectric response", "method": {"name": "r²SCAN+U (U = 1 eV on V) finite displacements for the vibrations and the Born charges, by forces and Berry phases, and HSE06 perturbation theory for the electronic permittivity, at 0 K, in its magnetic order", "program": "dft", "known_error": "In our tests of this method on magnetic insulators in which HSE06 gave a value, most of them with a U, the electronic permittivity was typically 5% from the measured one (12 crystals, whose mean errors reached 10%), and the static one typically 7% (15, many measured at room temperature, whose mean errors reached 21%)."}, "notes": ["Perturbation theory here doesn't take r²SCAN with spin, so the electronic permittivity is HSE06's, on the same structure.", "The indices and the reflectance, at normal incidence, hold well below the gap and above the vibrations, and the polarisability is by Clausius and Mossotti's relation. A single permittivity is a mean over directions, and the single index and the reflectance follow from the mean electronic permittivity. The principal indices are listed lowest first, and the birefringence is their spread.", "Tensors have x along a and y in the plane of a and b, and a Born tensor is that of the atom at its site's listed position, with a row for each direction of the field. An element's sites are numbered in the structure's order.", "The listed frequencies are harmonic, at Γ and transverse, with each degenerate set given once. Stability away from Γ wasn't calculated.", "The static permittivity is for a cell that keeps its shape, so it leaves out any part from a piezoelectric strain.", "The remaining notes are on the crystal's structure and ground state.", "In our tests on oxides, the gap in r²SCAN with a U missed measured ones by 0.5 eV on average, and was about as often too wide as too narrow.", "r²SCAN+U can choose the wrong magnetic order, or give one to a crystal that really has none."], "caution": "Some of these results are doubtful; see the notes after them.", "values": {"static_permittivity": 33.2, "electronic_permittivity": 5.72, "ionic_permittivity": 27.4, "refractive_index": 2.39, "principal_refractive_indices": [2.28, 2.44, 2.448], "birefringence": 0.168, "reflectance_below_the_gap": 0.168, "electronic_polarisability_Å3_per_formula_unit": 34.5, "static_permittivity_tensor": [[27.4, 0, 7.0], [0, 42.0, 0], [7.0, 0, 30.1]], "electronic_permittivity_tensor": [[5.48, 0, 0.37], [0, 5.99, 0], [0.37, 0, 5.67]], "born_charges_e": [{"site": "Sr1", "mean": 2.59, "tensor": [[2.52, 0.14, 0], [0, 2.48, 0.12], [-0.02, 0.02, 2.78]]}, {"site": "Sr2", "mean": 2.51, "tensor": [[2.62, 0.07, -0.24], [0.02, 2.61, 0], [-0.12, 0.01, 2.3]]}, {"site": "V1", "mean": 3.41, "tensor": [[4.33, 0, -0.65], [0, 1.71, 0], [-0.55, 0, 4.2]]}, {"site": "V2", "mean": 7.76, "tensor": [[6.98, 0, 0.92], [0, 9.12, 0], [0.81, 0, 7.18]]}, {"site": "V3", "mean": 5.1, "tensor": [[3.57, 0, 1.74], [0, 7.05, 0], [1.27, 0, 4.67]]}, {"site": "V4", "mean": 3.65, "tensor": [[3.51, 0, 1.71], [0, 4.97, 0], [3.42, 0, 2.47]]}, {"site": "O1", "mean": -2.81, "tensor": [[-3.27, 0, 1.18], [0, -2.13, 0], [1.03, 0, -3.03]]}, {"site": "O2", "mean": -2.93, "tensor": [[-3.61, 0, -1.58], [0, -1.63, 0], [-1.73, 0, -3.55]]}, {"site": "O3", "mean": -2.99, "tensor": [[-3.38, 0, 1.56], [0, -2.01, 0], [1.75, 0, -3.58]]}, {"site": "O4", "mean": -2.63, "tensor": [[-3.07, 0, -1.36], [0, -1.57, 0], [-1.28, 0, -3.24]]}, {"site": "O5", "mean": -1.89, "tensor": [[-1.9, 0, 0.39], [0, -1.65, 0], [0.13, 0, -2.13]]}, {"site": "O6", "mean": -2.83, "tensor": [[-2.59, 0, -1.6], [0, -2.25, 0], [-2.27, 0, -3.64]]}, {"site": "O7", "mean": -2.48, "tensor": [[-3.47, 0, -1.21], [0, -1.74, 0], [-2.03, 0, -2.22]]}, {"site": "O8", "mean": -2.55, "tensor": [[-1.62, 0.84, -0.03], [0.71, -4.32, -0.41], [0.19, -0.4, -1.72]]}, {"site": "O9", "mean": -3.23, "tensor": [[-2.05, -0.39, -0.29], [0.38, -5.71, 0.07], [-0.33, 0.04, -1.92]]}], "infrared_active_frequencies_cm-1": [89, 94, 102, 109, 111, 118, 124, 127, 139, 141, 149, 159, 163, 164, 164, 173, 183, 186, 203, 216, 221, 237, 256, 261, 277, 297, 311, 317, 320, 326, 327, 334, 338, 355, 362, 365, 383, 391, 410, 423, 453, 467, 480, 492, 511, 515, 541, 546, 572, 636, 643, 661, 690, 744], "permittivity_that_each_adds": [0.26, 0.03, 0.0, 0.47, 0.07, 0.13, 0.61, 0.88, 0.38, 0.6, 0.37, 0.06, 1.54, 0.01, 4.38, 2.76, 0.62, 1.27, 0.48, 0.04, 0.73, 2.22, 0.2, 0.52, 0.05, 0.18, 0.69, 0.13, 1.08, 1.67, 0.06, 0.53, 1.47, 0.59, 0.02, 0.15, 0.05, 0.11, 0.06, 0.14, 0.0, 0.01, 0.13, 0.07, 0.09, 0.23, 0.07, 0.45, 0.22, 0.4, 0.06, 0.05, 0.02, 0.03], "other_optical_frequencies_cm-1": [], "highest_polar_longitudinal_frequency_cm-1": 788}, "structure": {"cell": {"a": 5.548, "b": 7.708, "c": 5.529, "beta": 90.72}, "sites": [["Sr", "2c", 0, 0.2295, 0], ["Sr", "2c", 0.4829, 0.2366, 0.5016], ["V", "1a", 0.506, 0, 0.9948], ["V", "1a", 0.9897, 0, 0.5014], ["V", "1b", 0.4586, 0.5, 0.0162], ["V", "1b", 0.9864, 0.5, 0.4824], ["O", "1a", 0.2489, 0, 0.2494], ["O", "1a", 0.2424, 0, 0.7568], ["O", "1a", 0.7413, 0, 0.7447], ["O", "1a", 0.7486, 0, 0.2451], ["O", "1b", 0.1974, 0.5, 0.2078], ["O", "1b", 0.2658, 0.5, 0.7266], ["O", "1b", 0.6924, 0.5, 0.3206], ["O", "2c", 0.5325, 0.2718, 0.98], ["O", "2c", 0.9871, 0.2478, 0.5087]], "relaxed_in": "r²SCAN+U (U = 1 eV on V)", "starting_structure": "a calculated one from the Open Quantum Materials Database"}, "ground_state": {"method": "r²SCAN+U", "program": "dft", "energy_above_hull_meV_per_atom": 31, "magnetic_order": "ferromagnetic", "kind_of_order_is_decided_in_this_method": false}, "notes_on_the_results": {"notes": ["Of the 27.4 that the ions add to the mean permittivity, 4.38 comes from the vibration at 164 cm⁻¹ (kinetic energy 88% V), 2.76 from that at 173 cm⁻¹ (42% Sr, 39% O and 19% V) and 2.22 from that at 237 cm⁻¹ (53% O and 43% V). The lowest vibration that adds 0.1 or more is at 89 cm⁻¹ (56% Sr, 25% O and 19% V), and adds 0.26. The polar vibrations' mean frequency, weighted by what each adds and taken over inverse squares, is 189 cm⁻¹.", "The lowest optical vibration's kinetic energy is 56% Sr, 25% O and 19% V, and the highest one's 89% O and 11% V.", "Where the gap without exact exchange is narrow or closed, as it is here, HSE06's electronic permittivity can be far off.", "For comparison, the crystal was relaxed again and calculated wholly in PBEsol, with a U of 2.4 eV on V. Its volume there is 1.6% smaller. Its gap on the k-mesh is then 0.42 eV. That gives a mean electronic permittivity of 11.78 and a static one of 36.7, with the lowest vibration at 87 cm⁻¹. That relaxation, and any run in PBEsol with phonons or Berry phases, count in this record's times, but not in its values.", "The remaining notes are on the crystal's structure and ground state.", "The magnetic order is undecided, since the runs disagree on how the lowest states rank."]}, "run_times": {"this_property": ["r²SCAN+U finite-difference Γ-point phonons with their ground state (19 atoms, 150 k-points, spin-polarised): 16 min on 16 vCPUs (AMD EPYC).", "r²SCAN+U single point with Berry-phase polarisation, 69 runs (19 atoms, 245 k-points, spin-polarised): 21 s to 2.9 min each on 16 vCPUs, summing to 78 min.", "HSE06 single point (19 atoms, 36 k-points, spin-polarised): 3.5 min on 16 vCPUs (AMD EPYC).", "HSE06 DFPT permittivity and Born charges with their ground state (19 atoms, 36 k-points, further k-points of its own for the field's response, spin-polarised): 20 min on 32 vCPUs (Intel Xeon).", "PBEsol+U single point, 8 runs (19 atoms, spin-polarised): from 20 s to 36 s (both of those: 24 k-points, light settings) on 4 vCPUs (Intel Xeon), summing to 3.4 min.", "PBEsol+U single point, 2 runs (19 atoms, spin-polarised): 37 s (168 k-points) and 48 s (192 k-points) on 16 vCPUs (Intel Xeon).", "PBEsol+U search for the lowest filling of the orbitals, 2 runs (19 atoms, 12 k-points, spin-polarised, light settings): 20 s to 2.5 min each on 4 vCPUs (Intel Xeon).", "PBEsol+U relaxation (19 atoms, 90 k-points, spin-polarised, 8 steps): 21 s on 16 vCPUs (AMD EPYC).", "PBEsol+U single point with band energies, 3 runs (19 atoms, 168 k-points, spin-polarised): from 13 s (bands at 20 k-points) to 57 s (bands at 188 k-points) on 16 vCPUs, summing to 1.9 min.", "PBEsol+U DFPT Γ-point phonons, permittivity and Born charges with their ground state (19 atoms, 168 k-points, further k-points of its own for the field's response, spin-polarised): 5.4 min on 16 vCPUs (AMD EPYC).", "Together these used 39 vCPU-hours."]}}